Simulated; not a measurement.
{"formula": "FrAgO", "space_group": "I4/mmm", "property": "refractive index and optical absorption", "method": {"name": "r²SCAN+rVV10 by independent particles, moved to HSE06's gap, without excitons, local fields, phonons or spin–orbit coupling", "program": "dft", "known_error": "In our tests on 54 crystals with direct gaps over 1.2 eV, it missed the refractive index measured below the gap by 3% on average, while Abbe numbers were about a quarter too high, and absorption near the edge was often only half the measured."}, "notes": ["The onsets share the error of HSE06's gap. In our tests on 80 compounds of Cu or Ag, HSE06 missed the measured gap by 0.35 eV on average, and was usually too narrow.", "The remaining notes are on the crystal's structure and ground state.", "Nearly all the compounds of Fr from which the hull is built are copies of like elements' compounds, so a missing competing phase is likelier than usual.", "r²SCAN+rVV10 puts Cu's and Ag's filled d levels too high, so such a compound's gap is typically 0.8 to 1.5 eV too narrow, and can close."], "structure": {"cell": {"a": 10.207, "c": 6.289}, "sites": [["Fr", "8i", 0.2996, 0, 0], ["Ag", "8h", 0.3583, 0.3583, 0], ["O", "8j", 0.2162, 0.5, 0]], "relaxed_in": "r²SCAN+rVV10", "starting_structure": "a guess, made by putting other elements into another crystal's structure, with its cell estimated from like compounds, by learned potentials and a fit to DFT's volumes"}, "values": {"refractive_index_at_long_wavelengths": 2.01, "electronic_permittivity": 4.03, "refractive_index_at_589_nm": 2.1, "refractive_index_at_589_nm_by_polarisation": {"across c": 2.15, "along c": 1.98}, "birefringence_at_long_wavelengths": 0.133, "birefringence_at_589_nm": 0.171, "abbe_number": null, "onset_of_direct_absorption_at_1_per_μm_eV": 3.06, "onset_above_band_gap_eV": 0.59, "onset_of_direct_absorption_at_10_per_μm_eV": 3.87, "direct_absorption_at_589_nm_per_μm": 0, "efficiency_of_an_ideal_solar_cell_0.5_μm_thick_by_direct_absorption_percent": 2.9}, "ground_state": {"method": "r²SCAN+rVV10", "program": "dft", "energy_above_hull_meV_per_atom": 0, "magnetic_order": "none"}, "notes_on_the_results": {"notes": ["Every transition is moved up by 0.91 eV, which makes the least direct gap 2.47 eV, as in HSE06. That is also its band gap.", "The transition across r²SCAN+rVV10's least direct gap, at Γ, is forbidden or nearly so: its Kane energy 2|p|²/m is under 0.01 eV. The first transition at that point whose mean Kane energy is 1 eV or more lies 0.57 eV higher.", "Direct absorption that is under 1 per μm, but can still matter in a thick piece, begins at the least direct gap of 2.47 eV.", "Some polarisation reaches 1 per μm at 3.05 eV, and at 3.72 eV all of them do, a spread of 0.67 eV. By axis, it is first reached at 3.05 eV across c and 3.72 eV along c.", "Up to 9 eV, the mean ε₂, smoothed by 0.1 eV, has peaks of 4.2 at 5.4 eV, 3.5 at 5.9 eV and 3.1 at 7.1 eV.", "The mean index rises by 0.0782 from 656 to 486 nm, for an Abbe number of 14.0, which doesn't count, since the crystal absorbs at or near those wavelengths.", "Sunlight (AM1.5G) offers 6.6 mA/cm² above the band gap of 2.47 eV, of which a film 500 nm thick on a mirror, with no reflection at its front, absorbs 1.5. With only the radiative loss of a perfect absorber with that gap, a film's efficiency would be 2.9%."]}, "run_times": {"this_property": ["HSE06 single point with band energies (12 atoms, 45 k-points, bands at 4 k-points): 34 s on 32 vCPUs (Intel Xeon).", "r²SCAN+rVV10 single point with independent-particle optics, 2 runs (12 atoms, 48 k-points): 50 s (1 k-point for the optics, 23 empty bands) and 6.3 min (59 empty bands, k·p interpolation between the k-points) on 4 vCPUs (Intel Xeon).", "Together these used 47 vCPU-minutes."]}}